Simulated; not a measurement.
{"formula": "Ca2FeGaO5", "space_group": "Pnma", "property": "lattice thermal conductivity", "of": {"temperature_K": 300}, "method": {"name": "the phonons' Boltzmann equation with three-phonon, four-phonon and isotope scattering but none by spins, and wave-like tunnelling between branches, on forces from r²SCAN+U", "program": "The DFT code, phono3py 4.13 and FourPhonon 1.3, with our own scripts for the force constants", "known_error": "In our test of r²SCAN near 300 K on 44 crystals that are bonded in three dimensions, it lay typically 13% above single crystals' measured values and 50% above polycrystals', and one in ten was off by a factor of 2. None of those was a metal or a magnet, or held hydrogen."}, "notes": ["The crystal is taken as perfectly ordered, and any mixing of its elements on one kind of site, as in a solid solution, would usually lower the conductivity, and greatly if their masses differ widely.", "The conductivity is a mean over directions, for the perfect lattice as it is at 0 K, whether or not that survives to this temperature.", "The force constants were fitted to the forces in 40 randomly displaced supercells, with Born charges found by perturbation theory with PBEsol+U, on the crystal as relaxed in that, with a U of 3.5 eV on Fe.", "The forces are those of the antiferromagnetic state that was calculated, at 0 K. Heat that the spins carry is left out, and so is their scattering of phonons. That scattering would lower the lattice's part, above all where the spins are disordered. In our test at 300 K, MnF₂, MnO and MnTe, and NiO and Fe₂O₃ with a U, came out at 0.7 to 1.4 times their measured conductivities, but Cr₂O₃ at 3.4 times.", "The strongest bonds set the cubic forces' share, which says little of a loosely held atom.", "The carriers' medians are weighted by the heat that each mode carries, and that of the free path needn't be the product of the other two. These medians follow whichever modes still carry the heat, so more scattering can raise them.", "Branches are counted from the lowest at each wavevector.", "The phonons' mesh has 147 wavevectors, and a listed mode's share of the heat is that of all its equivalent wavevectors together. The modes nearest Γ also stand for the longer waves that the mesh misses, so their shares, and those of the lowest frequencies, depend on the mesh.", "Tunnelling between branches is in the conductivity, and is left out of the shares of the heat and of the medians.", "An element's sites are numbered in the order in which the structure lists them.", "The heat capacity and the diffusivity too are the vibrations' alone.", "Wavevectors q are in the reciprocal axes of the conventional cell.", "The remaining notes are on the crystal's structure and ground state.", "In our tests on oxides, the gap in r²SCAN with a U missed measured ones by 0.5 eV on average, and was about as often too wide as too narrow.", "r²SCAN+U can choose the wrong magnetic order, or give one to a crystal that really has none."], "values": {"conductivity_W_per_m_K": 3.4, "conductivity_by_axis_W_per_m_K": {"a": 3.2, "b": 3.6, "c": 3.5}, "isotopically_pure_conductivity_W_per_m_K": 3.4, "conductivity_in_100_nm_grains_W_per_m_K": 2.7, "conductivity_by_axis_within_one_100_nm_grain_W_per_m_K": {"a": 2.6, "b": 2.7, "c": 2.8}, "frequency_below_which_heat_is_carried_in_100_nm_grains_cm-1": {"50%": 79, "90%": 319}, "percent_of_heat_by_the_lowest_three_branches_in_100_nm_grains": 47, "lattice_thermal_diffusivity_mm2_per_s": 1.3, "isochoric_heat_capacity_MJ_per_m3_K": 2.67, "heat_carriers": {"median_free_path_nm": 22, "median_speed_km_per_s": 3.6, "median_lifetime_ps": 6.1, "percent_of_heat_capacity_that_carries_half_the_heat": 0.5}, "frequency_below_which_heat_is_carried_cm-1": {"50%": 60, "90%": 263}, "percent_of_heat_by_frequency_cm-1": {"0 to 50": 36, "50 to 100": 37, "100 to 150": 8, "150 to 200": 4, "200 to 250": 3, "250 to 300": 3, "300 to 350": 2, "350 to 400": 1, "400 to 450": 1, "over 450": 4}, "percent_of_heat_by_branch": {"1": 19, "2": 28, "3": 12, "4": 7, "5": 8, "6": 1, "7 to 108": 25}, "modes_that_carry_the_most_heat": [{"branch": 2, "at": "q = (0, 0, 1/7)", "equivalent_wavevectors": 2, "frequency_cm-1": 35, "speed_km_per_s": 4.0, "lifetime_ps": 34, "percent_of_heat": 5.0}, {"branch": 2, "at": "q = (0, 1/3, 0)", "equivalent_wavevectors": 2, "frequency_cm-1": 31, "speed_km_per_s": 4.0, "lifetime_ps": 35, "percent_of_heat": 4.7}, {"branch": 3, "at": "q = (0, 1/3, 0)", "equivalent_wavevectors": 2, "frequency_cm-1": 53, "speed_km_per_s": 6.8, "lifetime_ps": 9.8, "percent_of_heat": 3.9}, {"branch": 1, "at": "q = (0, 1/3, 0)", "equivalent_wavevectors": 2, "frequency_cm-1": 30, "speed_km_per_s": 3.9, "lifetime_ps": 30, "percent_of_heat": 3.8}, {"branch": 2, "at": "q = (1/7, 1/3, 0)", "equivalent_wavevectors": 4, "frequency_cm-1": 45, "speed_km_per_s": 3.7, "lifetime_ps": 16, "percent_of_heat": 3.5}, {"branch": 1, "at": "q = (0, 0, 1/7)", "equivalent_wavevectors": 2, "frequency_cm-1": 31, "speed_km_per_s": 3.6, "lifetime_ps": 29, "percent_of_heat": 3.4}, {"branch": 2, "at": "q = (1/7, 0, 0)", "equivalent_wavevectors": 2, "frequency_cm-1": 34, "speed_km_per_s": 3.6, "lifetime_ps": 25, "percent_of_heat": 3.1}, {"branch": 1, "at": "q = (1/7, 0, 0)", "equivalent_wavevectors": 2, "frequency_cm-1": 33, "speed_km_per_s": 3.6, "lifetime_ps": 24, "percent_of_heat": 3.1}], "heat_capacity_weighted_anharmonic_linewidth_percent_of_frequency": 3.5, "cubic_forces_at_classical_thermal_displacements_percent_of_harmonic": 17, "four_phonon_percent_of_heat_carrying_phonons_scattering": 8, "tunnelling_percent_of_conductivity": 23}, "structure": {"cell": {"a": 5.41, "b": 14.592, "c": 5.62}, "sites": [["Ca", "8d", 0.0225, 0.1087, 0.4745], ["Fe", "4a", 0, 0, 0], ["Ga", "4c", 0.0472, 0.25, 0.932], ["O", "4c", 0.3923, 0.25, 0.8697], ["O", "8d", 0.0331, 0.6427, 0.9227], ["O", "8d", 0.2338, 0.5166, 0.2667]], "relaxed_in": "r²SCAN+U (U = 2.5 eV on Fe)", "starting_structure": "a calculated one from the Materials Project"}, "ground_state": {"method": "r²SCAN+U", "program": "dft", "energy_above_hull_meV_per_atom": 0, "magnetic_order": "antiferromagnetic"}, "notes_on_the_results": {"notes": ["The conductivity would be 7% higher without four-phonon scattering, and unchanged in the relaxation-time approximation.", "Our own correction for the longest sound waves, which phono3py's mesh samples poorly, gives 16% of the conductivity.", "The grains' walls are taken to scatter every phonon. The conductivity in grains includes 0.80 W/(m K) of tunnelling, which was calculated again with the walls' scattering added to the modes' widths. The values by axis within one grain include tunnelling.", "Tunnelling isn't calculated again for the mean values without four-phonon scattering and with one isotope of each element, but is held at 0.80 W/(m K).", "By the fitted force constants, the lowest optical mode at Γ is 75 cm⁻¹, moving the atoms mostly along a, with 45% of its kinetic energy on Ca, 32% on Fe and 23% on O (17% on O3); and the lowest mode of the waves that double the cell, at q = (0, 1/2, 0), is 44 cm⁻¹, moving the atoms mostly along a, with 31% of its kinetic energy on Ca, 27% on O (12% on O3), 21% on Fe and 21% on Ga. A mode can be low because its atoms are heavy, so these shares needn't show which atom is held most loosely.", "A separate calculation of its harmonic spectrum, by frozen waves, found no imaginary mode at its own wavevectors."]}, "run_times": {"this_property": ["Drawing of randomly displaced supercells: 3 s on 4 vCPUs (AMD EPYC).", "r²SCAN+U single point, 44 runs (spin-polarised): from 20 s (108 atoms, 2 k-points) to 3.0 min (180 atoms, 6 k-points) on 16 vCPUs (AMD EPYC), summing to 43 min.", "PBEsol+U single point (36 atoms, 24 k-points, spin-polarised): 30 s on 4 vCPUs (AMD EPYC).", "PBEsol+U single point (36 atoms, 100 k-points, spin-polarised): 26 s on 16 vCPUs (AMD EPYC).", "PBEsol+U relaxation (36 atoms, 24 k-points, spin-polarised, 5 steps): 19 s on 16 vCPUs (AMD EPYC).", "PBEsol+U single point with band energies, 3 runs (36 atoms, 100 k-points, spin-polarised): from 37 s (bands at 15 k-points) to 59 s (bands at 56 k-points) on 16 vCPUs (AMD EPYC), summing to 2.4 min.", "PBEsol+U DFPT permittivity and Born charges with their ground state (36 atoms, 32 k-points, 256-point k-mesh for the field's response in a reduced basis, spin-polarised): 11 min on 32 vCPUs (AMD EPYC).", "phono3py and FourPhonon, phonon Boltzmann transport with three-phonon scattering and randomly sampled four-phonon processes, after a fit of force constants to given forces (36 atoms, 147 three-phonon q-points): 9.7 min on 16 vCPUs (Intel Xeon).", "Together these used 21 vCPU-hours."]}}